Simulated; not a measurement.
{"formula": "Ba5S4I", "space_group": "C2/m", "property": "relaxed structure and formation energy", "method": {"name": "r²SCAN+rVV10", "program": "dft", "known_error": "On compounds with a large volume per atom in our tests, it missed measured formation enthalpies by 0.06 eV per atom and volumes by 1.7% on average. Its competing phases and elements may have used any of our builds. Put on one zero, their energies agreed within 0.13 meV per atom in nine of ten, but about one magnetic run in fifty ended in another state."}, "notes": ["A learned potential took the relaxation's first steps, and DFT finished it. No distortion of lower symmetry was looked for, except any that an order of spins or orbitals brings, so the crystal may be unstable against one.", "The values with spin–orbit coupling rest on a further run, with no atom moved. All the others leave it out.", "The hull is built from a list of measured and predicted phases of these elements, in the same method. Most of those were relaxed by a learned potential and then loosely by DFT, which in a few left the potential's cell as it was.", "The states at the Fermi level are averaged over about 0.1 eV.", "A label such as Ba1 counts that element's sites, in the structure's order.", "The formation energy is relative to bcc Ba, orthorhombic S₈ and solid I₂.", "Our list of phases has no other structure of this formula, so none was compared."], "values": {"formation_energy_eV_per_atom": -2.283, "energy_above_hull_meV_per_atom": 5, "cohesive_energy_eV_per_atom": 4.77, "band_gap_eV": 0.0, "states_at_fermi_level_per_eV_per_atom": 0.26, "unenhanced_sommerfeld_coefficient_mJ_per_K2_per_mol_of_atoms": 0.62, "density_g_per_cm3": 4.6, "volume_Å3_per_atom": 33.99, "magnetic_order": "none", "formation_energy_with_spin_orbit_eV_per_atom": -2.281, "band_gap_with_spin_orbit_eV": 0.0, "states_at_fermi_level_with_spin_orbit_per_eV_per_atom": 0.26, "dimensions_of_bonding": 3, "is_polar": false, "nearest_neighbours_Å": {"Ba–S": 3.1, "Ba–I": 3.42}, "neighbours": {"Ba1": "6 S (4 at 3.23 and 2 at 3.26 Å) [BaS₆ octahedron]", "Ba2": "5 S (1 at 3.12, 2 at 3.21 and 2 at 3.22 Å) and 1 I at 3.42 Å [BaS₅I octahedron, angles 85 to 95°]", "Ba3": "4 S (2 at 3.10, 1 at 3.17 and 1 at 3.26 Å) and 2 I at 3.48 Å [BaS₄I₂ octahedron, angles 82 to 95°]", "S1": "6 Ba (2 at 3.10, 2 at 3.21 and 2 at 3.26 Å)", "S2": "6 Ba at 3.12 to 3.23 Å", "I": "6 Ba (2 at 3.42 and 4 at 3.48 Å)"}, "lowest_mixture_of_other_formulas": [{"formula": "BaS", "space_group": "Fm-3m", "share_of_atoms": 0.6, "formation_energy_eV_per_atom": -2.448, "structure_is_from": "the Materials Project"}, {"formula": "Ba2SI", "space_group": "R-3m", "share_of_atoms": 0.4, "formation_energy_eV_per_atom": -2.049, "structure_is_from": "Alexandria"}], "energy_above_that_mixture_meV_per_atom": 5}, "structure": {"cell": {"a": 15.264, "b": 4.546, "c": 11.305, "beta": 119.95}, "sites": [["Ba", "2a", 0, 0, 0], ["Ba", "4i", 0.2086, 0, 0.8198], ["Ba", "4i", 0.3868, 0, 0.6157], ["S", "4i", 0.2067, 0, 0.2972], ["S", "4i", 0.4049, 0, 0.1052], ["I", "2c", 0, 0, 0.5]], "relaxed_in": "r²SCAN+rVV10", "before_relaxation": {"source": "a calculated one from the Alexandria database", "space_group": "C2/m", "cell": {"a": 15.419, "b": 4.599, "c": 11.445, "beta": 119.96}, "sites": [["Ba", "2a", 0, 0, 0], ["Ba", "4i", 0.2093, 0, 0.8198], ["Ba", "4i", 0.3872, 0, 0.617], ["S", "4i", 0.2061, 0, 0.2973], ["S", "4i", 0.4042, 0, 0.1044], ["I", "2c", 0, 0, 0.5]]}}, "notes_on_the_results": {"notes": ["Through its 6 S, Ba1 shares edges with 12 Ba, and corners with 6 Ba (Ba–S–Ba 170 to 174°). Through its 5 S and 1 I, Ba2 shares edges with 12 Ba, and corners with 6 Ba (Ba–S/I–Ba 174 to 180°). Through its 4 S and 2 I, Ba3 shares edges with 12 Ba, and corners with 6 Ba (Ba–S/I–Ba 170 to 180°).", "The relaxed crystal is itself among the listed phases, one from Alexandria.", "No moments survive from a start with parallel spins."]}, "run_times": {"relaxation_and_ground_state": ["The learned potential PET-MAD, first guess at the structure, which DFT may not use (10 atoms): 31 s on 4 vCPUs (Intel Xeon).", "r²SCAN+rVV10 single point, 3 runs (10 atoms): from 8 s (108 k-points, light settings) to 19 s (288 k-points) on 4 vCPUs, summing to 36 s.", "r²SCAN+rVV10 single point (10 atoms, 108 k-points, spin-polarised, light settings): 6 s on 16 vCPUs (AMD EPYC).", "r²SCAN+rVV10 relaxation (10 atoms, 108 k-points, 4 steps): 3 s on one H100 GPU.", "r²SCAN+rVV10 single point with band energies (10 atoms, 144 k-points, bands at 232 k-points): 48 s on 4 vCPUs (Intel Xeon 6975P-C).", "r²SCAN+rVV10 single point with density of states (10 atoms, 81 k-points, 648-point k-mesh for the density of states): 73 s on 4 vCPUs (Intel Xeon Platinum 8124M).", "r²SCAN+rVV10+SOC single point with density of states (10 atoms, 81 k-points, 648-point k-mesh for the density of states): 4 s on one H100 GPU.", "Together these used 14 vCPU-minutes and 7 s of an H100."]}}